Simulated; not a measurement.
{"material": "amorphous Al₅₅Si₃₂Ti₁₃ oxide", "family": "silicate glasses and oxynitrides", "design": {"base": "Al", "second": "Si", "second_percent": 32, "third": "Ti", "third_percent": 13, "fourth": null, "fourth_percent": 0, "nitrogen": 0}, "nominal_atomic_percent": {"Al": 20.18, "O": 63.3, "Si": 11.74, "Ti": 4.77}, "method": "One cell of this glass, which learned potentials quenched from the melt and DFT then relaxed. One cell's values scatter about the glass's. Springs kept the hot anions from pairing. So fast a quench leaves more disorder than a real glass has, and the composition may really crystallise or unmix. VASP then calculated the cells in r²SCAN+rVV10 at one k-point, without spin. A cell counts as relaxed if no force is over 0.15 eV/Å. A learned potential proposes how the ions follow a strain or a field, and directions in which it slides are pinned. That can leave one cell's modulus a fifth too high. The moduli are Voigt's averages, an upper bound. Neighbours are counted within 1.32 times the cation's usual distance to its three nearest anions, and their means are over the cations. The mean bond length averages each kind of bond's median. The formation energy is from the elements' crystals and molecules, whose runs had their own cutoff and k-meshes, with no correction. The electrons' responses are plain r²SCAN's. The spectrum is of independent electrons on a finer mesh, with the empty bands raised by HSE06's shift. Tauc's line is fitted where α is 30,000 to 100,000 per cm, and no gap is given where it ends well below the cells' lowest transitions. The index is at 633 nm, from ε∞ in a finite field, with that spectrum's dispersion.", "check_against_measurements": {"summary": "Against measurements on dense films and bulk glasses of oxides and oxynitrides, this method's mean error, and its root-mean-square error in a change, were: density 1% low and 5% (45 cases); Young's modulus 18% low and 21% (29 cases); index 1% high and 3% (34 cases); dielectric constant κ 3% low and 37% (76 cases); Tauc gap 13% low and 23% (31 cases, and 1 with no value). Over amorphous materials of all sorts, they were 1% high and 2% for 50 bond lengths, and 1% high and 13% for 53 coordination numbers. No formation energy or thermal conductivity was compared.", "properties": {"density": {"bar": "met", "least_change_taken_as_resolved": "12%"}, "Young's modulus": {"bar": "missed, with an error in a change of 21% (23% among films), against a bar of 11% and 64% for predicting no change", "least_change_taken_as_resolved": "26%"}, "refractive index": {"bar": "missed, with an error in a change of 4.1% among films, against a bar of 3.5% and 19% for predicting no change", "least_change_taken_as_resolved": "7%"}, "dielectric constant κ": {"bar": "missed, with an error in a change of 37% (45% among films), against a bar of 15% and 90% for predicting no change", "least_change_taken_as_resolved": "45%"}, "Tauc gap": {"bar": "missed, with an error in a change of 23%, against a bar of 9% and 39% for predicting no change", "least_change_taken_as_resolved": "26%"}, "mean bond length": {"bar": "missed, with an error in a change of 2.7% among films, against a bar of 2% and 22% for predicting no change", "least_change_taken_as_resolved": "4%"}, "mean coordination number": {"bar": "missed, with an error in a change of 13% (15% among films), against a bar of 10% and 69% for predicting no change", "least_change_taken_as_resolved": "17%"}}}, "atoms_in_the_cell": {"Al": 20, "O": 62, "Si": 11, "Ti": 5}, "density_g_per_cm3": 2.986, "youngs_modulus_gpa": 123.215, "mean_coordination": 4.528, "mean_bond_length_angstrom": 1.777, "formation_energy_ev_per_atom": -3.124, "static_dielectric_constant": 7.711, "refractive_index": 1.71, "tauc_gap_ev": 4.588, "bulk_modulus_gpa": 82.53, "shear_modulus_gpa": 49.24, "electronic_dielectric_constant": 2.858, "hse06_gap_between_levels_at_gamma_ev": 4.605, "failures": [], "structure_from_the_learned_potential": {"cubic_cell_side_angstrom": 10.506, "positions_angstrom": {"Al": [[10.143, 4.657, 5.159], [0.952, 6.586, 7.269], [4.425, 6.584, 2.89], [9.134, 8.698, 1.274], [6.376, 0.216, 5.201], [7.916, 10.163, 10.065], [5.747, 3.989, 7.379], [2.896, 5.189, 8.811], [6.839, 0.884, 7.882], [5.671, 2.293, 10.055], [6.854, 7.23, 1.467], [3.701, 7.551, 5.345], [7.582, 4.271, 4.655], [0.55, 0.622, 0.075], [5.956, 5.563, 9.483], [9.123, 1.698, 5.725], [8.442, 5.941, 7.32], [8.822, 8.471, 3.985], [4.382, 9.282, 7.215], [2.27, 1.573, 2.654]], "O": [[5.708, 4.101, 0.058], [10.041, 5.902, 6.403], [9.204, 4.955, 3.706], [9.327, 4.878, 0.919], [5.049, 6.73, 4.541], [1.292, 4.305, 4.834], [6.988, 5.118, 8.019], [2.197, 3.129, 1.991], [3.574, 3.334, 5.987], [4.65, 9.632, 10.503], [3.642, 9.41, 5.536], [3.8, 5.243, 1.907], [7.471, 8.859, 0.654], [1.015, 2.676, 6.773], [9.466, 5.838, 8.804], [0.612, 1.032, 1.858], [9.427, 9.688, 2.761], [7.55, 1.142, 6.199], [4.972, 1.283, 5.116], [1.908, 7.253, 5.812], [7.878, 7.659, 7.214], [4.554, 4.902, 8.332], [4.047, 1.605, 10.024], [6.212, 5.698, 2.377], [8.893, 3.475, 5.7], [7.425, 6.313, 10.475], [9.911, 7.267, 0.558], [3.159, 9.036, 8.384], [2.784, 7.814, 0.403], [8.118, 10.043, 8.325], [5.96, 2.469, 8.176], [5.123, 7.817, 1.786], [9.822, 1.407, 4.171], [8.571, 1.514, 1.802], [5.769, 10.232, 7.042], [2.876, 7.43, 3.618], [9.485, 8.935, 5.516], [9.99, 0.657, 6.887], [4.867, 7.626, 6.77], [5.994, 2.14, 1.427], [2.397, 4.544, 10.308], [0.649, 1.458, 9.074], [2.036, 0.337, 6.823], [7.132, 3.328, 3.207], [1.993, 4.929, 7.271], [6.909, 1.012, 9.761], [5.071, 7.039, 9.831], [6.959, 0.62, 3.563], [3.398, 0.524, 1.899], [7.023, 8.829, 4.797], [4.528, 3.369, 3.457], [2.358, 1.28, 4.366], [1.995, 6.717, 8.724], [0.278, 8.313, 8.001], [2.042, 10.243, 10.375], [0.029, 7.372, 3.671], [8.307, 7.449, 2.558], [7.519, 5.863, 5.514], [1.196, 5.517, 2.066], [6.012, 3.736, 5.612], [1.368, 9.455, 4.448], [9.657, 10.041, 0.121]], "Si": [[7.129, 1.811, 2.533], [2.032, 3.762, 6.14], [9.048, 6.03, 10.314], [0.857, 1.254, 7.507], [4.378, 8.072, 0.319], [4.744, 2.831, 4.947], [1.43, 7.845, 4.292], [2.368, 10.464, 5.256], [3.577, 0.317, 0.329], [9.725, 0.812, 2.719], [2.36, 4.577, 1.393]], "Ti": [[9.984, 5.879, 2.314], [5.526, 4.055, 2.008], [1.892, 8.441, 9.386], [6.525, 7.398, 5.816], [9.284, 9.081, 7.241]]}}, "structure_relaxed_by_dft": {"cubic_cell_side_angstrom": 10.496, "positions_angstrom": {"Al": [[10.122, 4.657, 5.155], [0.96, 6.611, 7.236], [4.44, 6.557, 2.902], [9.111, 8.675, 1.294], [6.355, 0.212, 5.205], [7.901, 10.13, 10.048], [5.755, 3.99, 7.374], [2.912, 5.223, 8.766], [6.827, 0.881, 7.879], [5.668, 2.288, 10.045], [6.84, 7.21, 1.458], [3.692, 7.532, 5.333], [7.561, 4.284, 4.648], [0.542, 0.598, 0.09], [5.97, 5.552, 9.482], [9.104, 1.708, 5.73], [8.449, 5.944, 7.318], [8.775, 8.461, 3.985], [4.35, 9.296, 7.19], [2.26, 1.576, 2.641]], "O": [[5.725, 4.085, 0.053], [10.031, 5.92, 6.383], [9.173, 4.958, 3.708], [9.35, 4.837, 0.917], [5.053, 6.708, 4.558], [1.277, 4.298, 4.823], [7.003, 5.114, 8.013], [2.234, 3.095, 1.89], [3.567, 3.344, 5.991], [4.663, 9.633, 0.038], [3.64, 9.4, 5.501], [3.805, 5.241, 1.888], [7.458, 8.813, 0.627], [1.012, 2.668, 6.775], [9.48, 5.84, 8.796], [0.61, 1.016, 1.871], [9.391, 9.679, 2.772], [7.54, 1.134, 6.196], [4.962, 1.289, 5.111], [1.89, 7.271, 5.778], [7.874, 7.661, 7.226], [4.57, 4.921, 8.315], [4.037, 1.61, 10.027], [6.197, 5.681, 2.376], [8.87, 3.485, 5.708], [7.433, 6.264, 10.478], [9.893, 7.229, 0.6], [3.165, 9.114, 8.406], [2.795, 7.795, 0.385], [8.096, 10.026, 8.307], [5.952, 2.465, 8.167], [5.121, 7.814, 1.817], [9.804, 1.416, 4.181], [8.554, 1.513, 1.808], [5.754, 10.223, 7.034], [2.889, 7.405, 3.594], [9.493, 8.883, 5.502], [9.971, 0.64, 6.87], [4.825, 7.626, 6.783], [5.963, 2.129, 1.441], [2.378, 4.626, 10.269], [0.654, 1.394, 9.059], [2.022, 0.317, 6.78], [7.116, 3.306, 3.221], [1.978, 4.943, 7.253], [6.895, 0.999, 9.762], [5.116, 7.041, 9.862], [6.942, 0.591, 3.561], [3.42, 0.519, 1.941], [7.004, 8.826, 4.829], [4.506, 3.395, 3.464], [2.344, 1.318, 4.356], [2.056, 6.77, 8.65], [0.273, 8.315, 7.991], [2.05, 10.226, 10.425], [0.033, 7.369, 3.612], [8.26, 7.449, 2.573], [7.505, 5.879, 5.514], [1.215, 5.482, 2.098], [6.008, 3.744, 5.611], [1.384, 9.46, 4.369], [9.639, 10.006, 0.128]], "Si": [[7.108, 1.793, 2.54], [2.021, 3.76, 6.133], [9.054, 5.995, 10.312], [0.857, 1.231, 7.487], [4.393, 8.071, 0.343], [4.734, 2.84, 4.95], [1.434, 7.844, 4.24], [2.369, 10.463, 5.209], [3.583, 0.324, 0.362], [9.708, 0.808, 2.731], [2.371, 4.579, 1.365]], "Ti": [[9.994, 5.85, 2.316], [5.509, 4.037, 2.004], [1.905, 8.454, 9.378], [6.503, 7.4, 5.861], [9.282, 9.087, 7.226]]}}, "run_times": ["melt and quench on the learned potential PET-MAD-S 1.6 (with VASP's single points, to correct its pressure), 6 runs (98 to 101 atoms): 5,564 to 8,559 s each on 4 vCPUs (AMD EPYC, Intel Xeon).", "r²SCAN+rVV10 relaxation in VASP, 6 runs (98 to 101 atoms): 203 to 602 s each on 16 vCPUs (AMD EPYC, Intel Xeon).", "r²SCAN response to a field in VASP, 4 runs (98 to 101 atoms): 865 to 1,638 s each on 16 vCPUs (AMD EPYC, Intel Xeon).", "r²SCAN+rVV10 force constants in VASP, 4 runs (98 to 101 atoms): 443 to 743 s each on 16 vCPUs (AMD EPYC, Intel Xeon).", "r²SCAN+rVV10 elastic constants in VASP, 6 runs (98 to 101 atoms): 613 to 1,059 s each on 16 vCPUs (AMD EPYC, Intel Xeon).", "HSE06 levels in VASP, 4 runs (98 to 101 atoms): 89 to 204 s each on 16 vCPUs (AMD EPYC).", "r²SCAN optical spectrum in VASP, 4 runs (98 to 101 atoms): 478 to 765 s each on 16 vCPUs (AMD EPYC, Intel Xeon).", "r²SCAN response to a field in VASP (again, by damped steps, as the Born charges had missed their sum rule) (98 atoms): 1,189 s on 16 vCPUs (Intel Xeon)."]}